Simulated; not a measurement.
{"formula": "ZrPd5", "space_group": "C2/m", "property": "orbital make-up of the electronic states", "method": {"name": "r²SCAN, with Löwdin's projections of the states", "program": "our DFT code", "known_error": "In our tests on 61 crystals, our DFT code and VASP agreed within 0.05 eV on a centre and 1 point on a share nine times in ten, but another choice of orbitals often changes a share by 10 to 60% of itself, and typically moves a centre by 0.1 eV, or by 0.3 for an early metal's d and 0.7 for a metal's p."}, "notes": ["Our DFT code projects the states on free atoms' orbitals, made orthogonal by Löwdin's method, and our own script averages over energy, so counts and shares are approximate.", "A shell's centre is the mean energy of the middle 80% of its filled states, over all its element's atoms, and its marks are the means around their 10% and 90% points. Its count includes its share of the bonds, so a formally empty shell has one too.", "Energies are from the Fermi level, and states are counted down to −12 eV, or −17 for Zr 4d. A shell may have gaps between its marks, so its centre is a mean and needn't be a level. Weight in a distant band can pull a mark far out, and the centre too.", "Densities of states are of both spins, and are converged to about 5%, except beside narrow peaks and in dips. Those at the Fermi level are averaged over about 0.1 eV, so beside a steep edge they take in its tail.", "The rest of the states lies in shells that aren't named, such as most elements' outer s, or in no orbital, as between the atoms. Most metals' empty p shells aren't projected on, so their neighbours' counts and shares take in part of that weight."], "values": {"filled_shells": {"Zr 4d": {"electrons_per_atom": 2.7, "centre_eV": -3.17, "lower_mark_eV": -5.0, "upper_mark_eV": -0.9}, "Pd 4d": {"electrons_per_atom": 9.3, "centre_eV": -2.89, "lower_mark_eV": -4.8, "upper_mark_eV": -1.0}}, "states_at_the_fermi_level_per_eV_per_atom": 0.38, "mean_states_per_eV_per_atom_in_ranges_from_the_fermi_level": {"−1.5 to 0 eV": 1.15, "−0.3 to 0 eV": 0.42, "0 to 0.3 eV": 0.46, "0 to 1.5 eV": 0.4}, "shares_at_the_fermi_level_percent": {"Pd 4d": 53, "Zr 4d": 18, "the rest": 30}, "states_at_the_fermi_level_per_eV_per_atom_of_its_element": {"Zr 4d": 0.4, "Pd 4d": 0.24}}, "structure": {"cell": {"a": 8.896, "b": 3.968, "c": 5.615, "beta": 108.14}, "sites": [["Zr", "2a", 0, 0, 0], ["Pd", "2c", 0, 0, 0.5], ["Pd", "4i", 0.3335, 0, 0.6705], ["Pd", "4i", 0.3351, 0, 0.1716]], "relaxed_in": "r²SCAN", "starting_structure": "a calculated one from the Alexandria database"}, "ground_state": {"method": "r²SCAN", "program": "our DFT code", "energy_above_hull_meV_per_atom": 18, "magnetic_order": "none"}, "notes_on_the_results": {"notes": ["Within 1.5 eV of the Fermi level the density of states, per eV and atom and averaged over about 0.1 eV, is highest (1.79) at −1.30 eV. Within 1.5 eV of the Fermi level it is lowest (0.29) at +1.45 eV.", "The remaining notes are on the crystal's structure and ground state.", "The crystal lies 18 meV per atom above another structure of this formula, one built by analogy with a form of HfPd₅, in space group Cmmm."]}, "run_times": {"this_property": ["Our DFT code, r²SCAN single point with density of states (6 atoms, 700 k-points, 3,888-point k-mesh for the density of states): 34 s on 16 vCPUs (AMD EPYC)."]}}